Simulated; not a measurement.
{"formula": "Mg2PuN3", "space_group": "Pnma", "property": "band gap", "method": {"name": "HSE06, without phonons or spin–orbit coupling", "program": "dft", "known_error": "We have no test on such magnets, and in our tests on four magnetic dioxides of actinides HSE06 missed the measured gap by 0.3 eV on average."}, "notes": ["Whether the gap is direct is judged in the zone of the magnetic cell, which is twice as large as the crystal's primitive cell and folds its bands.", "Spin–orbit coupling, which is left out, splits a partly filled f shell, and may change this gap markedly.", "The remaining notes are on the crystal's structure and ground state.", "A partly filled 5f shell has several states in r²SCAN, and a calculation can end in one that is up to 0.1 eV per atom above the lowest, with another gap and another ranking of the magnetic orders.", "r²SCAN puts the filled 5f levels of plutonium too high and the empty ones too low, so the real gap may be much wider than r²SCAN's.", "r²SCAN can choose the wrong magnetic order, or give one to a crystal that really has none."], "caution": "The crystal's structure or ground state is in some doubt; see the notes after the results.", "structure": {"cell": {"a": 6.381, "b": 4.695, "c": 9.522}, "sites": [["Mg", "4c", 0.0989, 0.25, 0.2507], ["Mg", "4c", 0.1347, 0.25, 0.5765], ["Pu", "4c", 0.1435, 0.25, 0.9116], ["N", "4c", 0.3535, 0.25, 0.0684], ["N", "4c", 0.3594, 0.25, 0.4101], ["N", "4c", 0.4182, 0.25, 0.7428]], "relaxed_in": "r²SCAN", "starting_structure": "a calculated one from the Alexandria database"}, "values": {"band_gap_eV": 2.26, "gap_type": "indirect", "least_direct_gap_eV": 2.53, "band_gap_with_spin_orbit_eV": null}, "ground_state": {"method": "r²SCAN", "program": "dft", "energy_above_hull_meV_per_atom": 0, "band_gap_eV": 0.81, "band_gap_with_spin_orbit_eV": 0.73, "magnetic_order": "antiferromagnetic"}, "notes_on_the_results": {"notes": ["HSE06 with spin–orbit coupling isn't set up here for magnets. The change that the coupling makes in r²SCAN would leave a gap of 2.18 eV, but what it does to this partly filled shell there needn't hold in HSE06.", "The remaining notes are on the crystal's structure and ground state.", "The ground state's moments on plutonium are the spins alone, without the orbital moments that spin–orbit coupling brings. The real moments on plutonium, and their order, may be quite different, or they may vanish."]}, "run_times": {"this_property": ["HSE06 single point with band energies, with its SCF unconverged, 2 runs (48 atoms, 18 k-points, bands at 8 k-points, spin-polarised): 5.0 to 11 min each on 32 vCPUs (Intel Xeon).", "PBEsol+U single point, 2 runs (48 atoms, 9 k-points, spin-polarised): 45 to 70 s each on 4 vCPUs (Intel Xeon).", "PBEsol+U search for the lowest filling of the orbitals (48 atoms, 9 k-points, spin-polarised, light settings): 2.7 min on 16 vCPUs (Intel Xeon).", "HSE06 single point with band energies (48 atoms, 18 k-points, bands at 8 k-points, spin-polarised): 19 min on 32 vCPUs (Intel Xeon).", "Together these used 20 vCPU-hours."]}}